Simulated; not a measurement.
{"formula": "Na3In3RuO8", "space_group": "R-3m", "property": "band gap", "method": {"name": "HSE06, without phonons or spin–orbit coupling", "program": "dft", "known_error": "In our one test on a magnet of a 4d or 5d metal HSE06's gap was about 2 eV wider than the measured one, and in 44 magnetic insulators of 3d metals it missed by 0.7 eV on average."}, "notes": ["Whether the gap is direct is judged in the zone of the magnetic cell, which is twice as large as the crystal's primitive cell and folds its bands.", "HSE06 with spin–orbit coupling isn't set up here for magnets.", "Spin–orbit coupling, which is left out, may change this gap.", "The remaining notes are on the crystal's structure and ground state.", "r²SCAN can choose the wrong magnetic order, or give one to a crystal that really has none."], "caution": "Some of these results are doubtful; see the notes after them.", "structure": {"cell": {"a": 6.415, "c": 16.302}, "sites": [["Na", "9d", 0.5, 0, 0.5], ["In", "9e", 0.5, 0, 0], ["Ru", "3a", 0, 0, 0], ["O", "6c", 0, 0, 0.2628], ["O", "18h", 0.1542, 0.8458, 0.0664]], "relaxed_in": "r²SCAN", "starting_structure": "a calculated one from the Alexandria database"}, "values": {"band_gap_eV": 2.1, "gap_type": "indirect", "least_direct_gap_eV": 2.13, "band_gap_with_spin_orbit_eV": null}, "ground_state": {"method": "r²SCAN", "program": "dft", "energy_above_hull_meV_per_atom": 34, "band_gap_eV": 0.48, "magnetic_order": "antiferromagnetic"}, "notes_on_the_results": {"notes": ["HSE06 can hold up moments and open a false gap in a compound of a 4d or 5d metal that is really a metal, as many ruthenates and molybdates are.", "The remaining notes are on the crystal's structure and ground state.", "In its magnetic order, a distortion strains the crystal by up to 0.6% and shifts atoms by up to 0.05 Å, which is averaged out in the structure that is given.", "The ground state leaves out spin–orbit coupling, which is strong on Ru, and can change or remove the moments, and with them the order and any gap."]}, "run_times": {"this_property": ["HSE06 single point with band energies (30 atoms, 24 k-points, bands at 5 k-points, spin-polarised): 2.1 min on 16 vCPUs (Intel Xeon)."]}}